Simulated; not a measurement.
{"formula": "La2AsN", "space_group": "P2/c", "property": "orbital make-up of the electronic states", "method": {"name": "r²SCAN+rVV10, with Löwdin's projections of the states", "program": "our DFT code", "known_error": "In our tests on 61 crystals, our DFT code and VASP agreed within 0.05 eV on a centre and 1 point on a share nine times in ten, but another choice of orbitals often changes a share by 10 to 60% of itself, and typically moves a centre by 0.1 eV, or by 0.3 for an early metal's d and 0.7 for a metal's p."}, "notes": ["Our DFT code projects the states on free atoms' orbitals, made orthogonal by Löwdin's method, and our own script averages over energy, so counts and shares are approximate.", "A shell's centre is the mean energy of the middle 80% of its filled states, over all its element's atoms, and its marks are the means around their 10% and 90% points. Its count includes its share of the bonds, so a formally empty shell has one too.", "What a shell has below the lowest energy that is counted, as in the 2s bands of N, O and F, is left out, so its count can be short.", "Energies are from the valence-band top, and states are counted down to −12 eV, or −17 for As 4s. A shell may have gaps between its marks, so its centre is a mean and needn't be a level. Weight in a distant band can pull a mark far out, and the centre too.", "The shares of the highest filled and the lowest empty state are means over any states that are degenerate with them. Those within 0.3 eV can differ, since a flatter band nearby can outweigh that state.", "The rest of the states lies in shells that aren't named, such as most elements' outer s, or in no orbital, as between the atoms. Most metals' empty p shells aren't projected on, so their neighbours' counts and shares take in part of that weight.", "The d shell of La is wide enough to take in part of the neighbours' states, so its weight in the filled states can be too high.", "The f shell of La is empty in the free atom, so its count is mixed in from other states, and its weight in the filled states depends much on the projection.", "r²SCAN puts the empty f levels of La too low, so their share of the lowest empty states can be too high."], "caution": "The crystal's structure or ground state is in some doubt; see the notes after the results.", "values": {"filled_shells": {"La 5d": {"electrons_per_atom": 1.7, "centre_eV": -2.13, "lower_mark_eV": -5.7, "upper_mark_eV": -1.0}, "La 4f": {"electrons_per_atom": 0.2, "centre_eV": -1.6, "lower_mark_eV": -3.4, "upper_mark_eV": -0.6}, "As 4s": {"electrons_per_atom": 1.5, "centre_eV": -9.54, "lower_mark_eV": -10.7, "upper_mark_eV": -9.1}, "As 4p": {"electrons_per_atom": 3.8, "centre_eV": -1.53, "lower_mark_eV": -2.7, "upper_mark_eV": -0.6}, "N 2p": {"electrons_per_atom": 3.9, "centre_eV": -2.16, "lower_mark_eV": -2.8, "upper_mark_eV": -1.4}}, "shares_within_0.3_eV_of_the_valence_band_top_percent": {"As 4p": 71, "La 5d": 10, "La 4f": 10, "N 2p": 4, "the rest": 4}, "shares_within_0.3_eV_of_the_conduction_band_bottom_percent": {"La 5d": 79, "La 4f": 6, "As 4p": 5, "N 2p": 5, "the rest": 5}, "shares_of_the_highest_filled_state_percent": {"As 4p": 80, "La 4f": 12, "La 5d": 2, "N 2p": 1, "the rest": 4}, "shares_of_the_lowest_empty_state_percent": {"La 5d": 84, "N 2p": 6, "La 4f": 3, "As 4p": 2, "the rest": 4}}, "structure": {"cell": {"a": 6.077, "b": 6.039, "c": 12.405, "beta": 116.65}, "sites": [["La", "4g", 0.0918, 0.224, 0.1009], ["La", "4g", 0.3128, 0.229, 0.8512], ["As", "4g", 0.3849, 0.2695, 0.3751], ["N", "4g", 0.0445, 0.1625, 0.6231]], "relaxed_in": "r²SCAN+rVV10", "starting_structure": "a calculated one from the Alexandria database"}, "ground_state": {"method": "r²SCAN+rVV10", "program": "our DFT code", "energy_above_hull_meV_per_atom": 131, "magnetic_order": "none"}, "notes_on_the_results": {"notes": ["The remaining notes are on the crystal's structure and ground state.", "Another structure of this formula, one built by analogy with a form of La₂BiN, in space group P4/nmm, lies 51 meV per atom below the crystal.", "At its size, the gap in r²SCAN+rVV10 is typically 20 to 40% too narrow, by our tests, and can be under half the real one."]}, "run_times": {"this_property": ["Our DFT code, r²SCAN+rVV10 single point with density of states (16 atoms, 75 k-points, 405-point k-mesh for the density of states): 96 s on 16 vCPUs (Intel Xeon)."]}}